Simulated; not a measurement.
{"material": "amorphous Si₀.₈Mg₀.₂O₁.₈ on GaN", "family": "amorphous insulators on GaN and silicon carbide", "design": {"channel": "GaN", "host": "Si", "guest": "Mg", "share": 0.2, "nitrogen": 0}, "what": "one cell of amorphous Si₀.₈Mg₀.₂O₁.₈", "formula": "Mg8O72Si32", "method": "Quenched from the melt with the learned potential PET-MAD, which also gave the vibrations, and relaxed with its cell in r²SCAN (our DFT code). The gap with vibrations is from one snapshot, so its difference from the gap at rest is noisy. A gap is at Γ. It passes over one filled level for every 20 anions, and up to as many empty ones that are spread over fewer than ten atoms. The optical permittivity is from r²SCAN in VASP.", "check_against_measurements": {"summary": "Barriers for holes were compared with 18 photoemission values from three groups, mostly of simple oxides on GaN. A change of insulator within one group's values was 0.63 eV off, against 1.03 eV for predicting no change, but among the metal oxides alone it was hardly better than predicting no change. Barriers for electrons failed the same check (1.6 eV off, no better than no change), and oxynitrides, the interface's own dipole and the other properties are unchecked.", "properties": {"barrier for holes": {"bar": "missed, with an error in a change of 0.63 eV, where 0.5 was allowed and predicting no change gives 1.03", "least_change_taken_as_resolved": "0.65 eV"}}, "failed": {"barrier for electrons": "an error in a change of 1.63 eV, against a bar of 0.50 and 1.60 for predicting no change"}}, "known_limit": "Against 12 measured cases on GaN and SiC, ten of this method's conduction edges were within about 0.8 eV, as often high as low. MgO's was about 3 eV too low, and that of an oxide of Al and Ti 1.5 eV too high. So a change in the barrier for electrons between insulators was no better than predicting none.", "caveats": ["By our own rule, a cell is partly crystallised if its cations' strongest Bragg peak is over half a perfect crystal's. Glassy ones have 0.15 to 0.4 of it, and some lie between.", "The hybrid's gaps of these glasses can miss those of real films by about 2 eV either way. Silica's is 9.9 eV against a measured 8.9 (Afanas'ev and Stesmans, 2000), and MgO's barriers on GaN are 2.3 eV for holes and 0.1 for electrons, against a measured 1.2 and 2.8 (Supardan and colleagues, 2019)."], "quench_ps": 13.8, "partly_crystallised": false, "density_g_cm3": 2.241, "optical_permittivity_zz": 2.177, "gap_ev": {"r2scan": 4.757, "hse06": 5.8, "dielectric_dependent_pbe0": 8.659, "dielectric_dependent_pbe0_with_vibrations": 8.548}, "cations": {"Mg": {"anions_around": 4.0, "median_bond_angstrom": 2.036}, "Si": {"anions_around": 4.031, "median_bond_angstrom": 1.625}}, "largest_force_left_ev_angstrom": 0.026, "structure_from_learned_potential": {"lattice_angstrom": [[11.901, 0.0, 0.0], [0.0, 11.901, 0.0], [0.0, 0.0, 11.901]], "sites_fractional": [["O", 0.2618, 0.1119, 0.2449], ["O", 0.9705, 0.3044, 0.6787], ["O", 0.5825, 0.745, 0.5657], ["O", 0.6768, 0.5632, 0.513], ["Si", 0.2967, 0.958, 0.5334], ["Si", 0.6056, 0.0059, 0.3989], ["Mg", 0.6186, 0.6275, 0.2415], ["Si", 0.4918, 0.966, 0.1839], ["O", 0.4117, 0.3732, 0.8406], ["O", 0.0627, 0.1875, 0.229], ["O", 0.3234, 0.1563, 0.9151], ["Si", 0.5427, 0.2283, 0.4961], ["O", 0.3606, 0.9253, 0.1893], ["O", 0.7956, 0.9339, 0.79], ["O", 0.7714, 0.208, 0.7198], ["Si", 0.9013, 0.1918, 0.6771], ["Mg", 0.038, 0.3708, 0.8039], ["O", 0.1887, 0.7443, 0.1171], ["O", 0.3051, 0.6858, 0.3223], ["Si", 0.9685, 0.109, 0.903], ["O", 0.8868, 0.1994, 0.9653], ["Si", 0.8872, 0.33, 0.0107], ["O", 0.4057, 0.2569, 0.4917], ["Si", 0.211, 0.2213, 0.9408], ["O", 0.6412, 0.6869, 0.0817], ["O", 0.4118, 0.4874, 0.3527], ["Si", 0.5239, 0.6075, 0.0362], ["O", 0.5554, 0.8952, 0.0853], ["O", 0.5769, 0.4955, 0.9769], ["O", 0.5564, 0.3859, 0.4725], ["O", 0.2111, 0.2579, 0.0737], ["O", 0.9507, 0.1018, 0.7684], ["O", 0.8909, 0.125, 0.5556], ["Si", 0.9643, 0.2838, 0.2593], ["O", 0.4969, 0.5147, 0.6442], ["O", 0.7773, 0.7506, 0.7229], ["O", 0.0072, 0.8274, 0.7147], ["O", 0.5675, 0.2224, 0.6348], ["O", 0.7558, 0.3725, 0.0085], ["Si", 0.3025, 0.3744, 0.7676], ["Si", 0.5559, 0.226, 0.1729], ["Si", 0.6029, 0.4702, 0.5756], ["O", 0.4673, 0.5959, 0.1572], ["Si", 0.3936, 0.6156, 0.3945], ["O", 0.4906, 0.3003, 0.2665], ["O", 0.2777, 0.9441, 0.3977], ["O", 0.3895, 0.6961, 0.7231], ["O", 0.7206, 0.0479, 0.343], ["Si", 0.6945, 0.8426, 0.7853], ["O", 0.8722, 0.2067, 0.3231], ["Si", 0.378, 0.5849, 0.6533], ["Si", 0.6616, 0.2822, 0.7147], ["Si", 0.6414, 0.683, 0.4599], ["O", 0.8536, 0.8996, 0.5777], ["O", 0.0372, 0.7366, 0.2902], ["O", 0.7398, 0.7276, 0.3799], ["O", 0.9815, 0.8297, 0.1005], ["Si", 0.5256, 0.4165, 0.3329], ["Mg", 0.1463, 0.6634, 0.398], ["O", 0.0515, 0.7575, 0.5078], ["Si", 0.1962, 0.2248, 0.2036], ["Si", 0.0871, 0.7994, 0.1804], ["O", 0.6762, 0.2363, 0.4379], ["Mg", 0.33, 0.6919, 0.1589], ["O", 0.6304, 0.802, 0.8991], ["O", 0.9205, 0.3365, 0.1444], ["O", 0.9486, 0.9836, 0.9496], ["Si", 0.258, 0.9774, 0.2673], ["O", 0.8831, 0.0247, 0.1555], ["O", 0.9294, 0.9595, 0.3903], ["O", 0.4434, 0.687, 0.9673], ["Si", 0.874, 0.8525, 0.7041], ["Si", 0.6299, 0.3704, 0.9685], ["O", 0.5449, 0.9286, 0.3036], ["O", 0.2838, 0.4959, 0.7047], ["Mg", 0.4571, 0.2353, 0.8997], ["O", 0.5029, 0.1001, 0.1598], ["O", 0.6852, 0.2198, 0.2107], ["O", 0.1847, 0.2837, 0.4824], ["Si", 0.2881, 0.2258, 0.5499], ["Mg", 0.4658, 0.7669, 0.8342], ["Si", 0.5468, 0.8723, 0.5893], ["Mg", 0.9135, 0.7882, 0.3956], ["Si", 0.8978, 0.931, 0.065], ["Si", 0.6548, 0.8162, 0.0354], ["O", 0.0965, 0.1518, 0.9209], ["O", 0.5198, 0.1035, 0.4348], ["O", 0.5757, 0.8818, 0.7248], ["O", 0.2894, 0.2744, 0.6762], ["Si", 0.1524, 0.381, 0.3885], ["O", 0.6314, 0.4739, 0.2784], ["O", 0.2221, 0.3343, 0.2767], ["Si", 0.0861, 0.8512, 0.5987], ["O", 0.6172, 0.2983, 0.8476], ["O", 0.963, 0.4069, 0.9353], ["O", 0.7766, 0.8663, 0.0434], ["O", 0.6847, 0.4043, 0.6606], ["Mg", 0.9922, 0.0375, 0.2652], ["O", 0.5493, 0.2821, 0.0446], ["O", 0.5265, 0.669, 0.3781], ["O", 0.4229, 0.9156, 0.5663], ["O", 0.1948, 0.3384, 0.8562], ["Si", 0.7396, 0.1823, 0.3311], ["O", 0.2219, 0.8681, 0.607], ["O", 0.0194, 0.3662, 0.3492], ["Si", 0.9287, 0.0009, 0.5179], ["O", 0.2772, 0.0887, 0.5619], ["O", 0.1696, 0.507, 0.4206], ["O", 0.3519, 0.621, 0.5233], ["O", 0.0543, 0.9807, 0.5655], ["O", 0.6348, 0.9408, 0.5135], ["O", 0.1331, 0.9324, 0.2285]]}, "structure_after_r2scan": {"lattice_angstrom": [[11.825, -0.049, 0.313], [-0.049, 11.885, -0.268], [0.313, -0.268, 11.85]], "sites_fractional": [["O", 0.2624, 0.1073, 0.2479], ["O", 0.9956, 0.3079, 0.6808], ["O", 0.573, 0.7554, 0.5764], ["O", 0.6751, 0.5734, 0.5217], ["Si", 0.2896, 0.9607, 0.531], ["Si", 0.5993, 0.0054, 0.4028], ["Mg", 0.6281, 0.6297, 0.2509], ["Si", 0.4963, 0.9612, 0.1898], ["O", 0.4249, 0.3649, 0.8146], ["O", 0.0647, 0.1809, 0.2182], ["O", 0.3315, 0.149, 0.8895], ["Si", 0.5442, 0.2331, 0.5017], ["O", 0.3645, 0.9196, 0.1843], ["O", 0.7787, 0.9493, 0.7985], ["O", 0.785, 0.2308, 0.7115], ["Si", 0.9159, 0.2022, 0.6726], ["Mg", 0.0573, 0.3761, 0.8085], ["O", 0.1999, 0.7322, 0.1175], ["O", 0.303, 0.6793, 0.3297], ["Si", 0.9737, 0.1058, 0.8933], ["O", 0.8921, 0.1933, 0.9683], ["Si", 0.8915, 0.3255, 0.015], ["O", 0.4072, 0.2645, 0.508], ["Si", 0.2199, 0.2134, 0.932], ["O", 0.6493, 0.6811, 0.0754], ["O", 0.4111, 0.4835, 0.367], ["Si", 0.5315, 0.6, 0.0471], ["O", 0.5749, 0.8921, 0.0948], ["O", 0.5794, 0.4856, 0.9822], ["O", 0.5599, 0.3902, 0.4806], ["O", 0.2265, 0.2365, 0.0683], ["O", 0.9498, 0.105, 0.7597], ["O", 0.9061, 0.1395, 0.5464], ["Si", 0.9664, 0.2774, 0.2568], ["O", 0.4901, 0.5307, 0.6508], ["O", 0.7647, 0.7684, 0.7131], ["O", 0.9935, 0.8414, 0.7084], ["O", 0.5759, 0.2245, 0.6373], ["O", 0.759, 0.3662, 0.0183], ["Si", 0.3045, 0.3754, 0.7684], ["Si", 0.5594, 0.2211, 0.1756], ["Si", 0.5994, 0.4802, 0.584], ["O", 0.4801, 0.5925, 0.1732], ["Si", 0.3866, 0.614, 0.406], ["O", 0.4957, 0.2986, 0.2748], ["O", 0.276, 0.9414, 0.3943], ["O", 0.373, 0.7061, 0.7404], ["O", 0.714, 0.0433, 0.336], ["Si", 0.6782, 0.8558, 0.7851], ["O", 0.8736, 0.1934, 0.3138], ["Si", 0.3671, 0.594, 0.665], ["Si", 0.6675, 0.2917, 0.7135], ["Si", 0.6332, 0.6878, 0.4687], ["O", 0.8446, 0.9238, 0.5819], ["O", 0.0295, 0.7339, 0.2775], ["O", 0.7309, 0.7284, 0.379], ["O", 0.0007, 0.8241, 0.0785], ["Si", 0.5293, 0.4177, 0.342], ["Mg", 0.1358, 0.6608, 0.3871], ["O", 0.0391, 0.7589, 0.4992], ["Si", 0.201, 0.2154, 0.199], ["Si", 0.0915, 0.7935, 0.1704], ["O", 0.6774, 0.2383, 0.4341], ["Mg", 0.3376, 0.6801, 0.1633], ["O", 0.6176, 0.8021, 0.8981], ["O", 0.9243, 0.3347, 0.1481], ["O", 0.9586, 0.9782, 0.9332], ["Si", 0.2578, 0.9725, 0.2652], ["O", 0.8824, 0.0064, 0.1451], ["O", 0.9232, 0.9593, 0.3845], ["O", 0.4407, 0.6729, 0.9889], ["Si", 0.8613, 0.8727, 0.7037], ["Si", 0.6354, 0.362, 0.9761], ["O", 0.5342, 0.9251, 0.3121], ["O", 0.2787, 0.4999, 0.7212], ["Mg", 0.4651, 0.2325, 0.8821], ["O", 0.5059, 0.0946, 0.1668], ["O", 0.69, 0.2139, 0.2056], ["O", 0.1871, 0.2829, 0.4734], ["Si", 0.2811, 0.2294, 0.5495], ["Mg", 0.4479, 0.7604, 0.8612], ["Si", 0.5366, 0.8844, 0.5976], ["Mg", 0.9061, 0.7886, 0.3882], ["Si", 0.9095, 0.9176, 0.0466], ["Si", 0.6648, 0.8081, 0.0285], ["O", 0.1029, 0.1491, 0.907], ["O", 0.5165, 0.1075, 0.4406], ["O", 0.563, 0.9028, 0.7326], ["O", 0.2612, 0.2827, 0.6761], ["Si", 0.151, 0.3782, 0.3859], ["O", 0.6364, 0.4753, 0.2854], ["O", 0.2215, 0.332, 0.2677], ["Si", 0.0762, 0.8547, 0.5901], ["O", 0.6256, 0.2946, 0.851], ["O", 0.9679, 0.4033, 0.9396], ["O", 0.793, 0.8449, 0.0179], ["O", 0.6767, 0.4178, 0.6694], ["Mg", 0.9846, 0.0343, 0.2559], ["O", 0.5508, 0.2741, 0.0486], ["O", 0.5203, 0.668, 0.3912], ["O", 0.4143, 0.9243, 0.5687], ["O", 0.2076, 0.3411, 0.8729], ["Si", 0.7384, 0.1764, 0.3245], ["O", 0.2121, 0.8691, 0.6006], ["O", 0.0174, 0.3566, 0.3533], ["Si", 0.9287, 0.0093, 0.5113], ["O", 0.269, 0.0929, 0.5589], ["O", 0.1627, 0.5067, 0.4174], ["O", 0.3391, 0.6242, 0.5365], ["O", 0.0534, 0.9821, 0.5512], ["O", 0.6289, 0.9471, 0.5169], ["O", 0.1344, 0.9269, 0.2238]]}, "run_times": ["r²SCAN and HSE06 on the channel's crystal in our DFT code (4 atoms): 11 s on 16 vCPUs (Intel Xeon).", "melt, quench and vibrations of the glass with PET-MAD, 6 runs (112 atoms): 4,597 to 8,632 s each on 4 vCPUs (AMD EPYC).", "r²SCAN relaxation of the glass in our DFT code, 6 runs (112 atoms): 106 to 1,488 s each on 16 vCPUs (AMD EPYC, Intel Xeon).", "levels of the glass in our DFT code, once with HSE06 and twice with dielectric-dependent PBE0, 6 runs (112 atoms): 199 to 477 s each on 16 vCPUs (AMD EPYC, Intel Xeon).", "melt and quench of the insulator on the channel with PET-MAD, 10 runs (303 atoms): 813 to 2,478 s each on 16 vCPUs (AMD EPYC, Intel Xeon).", "r²SCAN relaxation of the stack in our DFT code, 10 runs (393 atoms): 374 to 812 s each on 16 vCPUs (AMD EPYC, Intel Xeon)."]}